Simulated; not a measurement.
{"formula": "Cs3Pb2Cl4F3", "space_group": "Imm2", "property": "Bader charges", "method": {"name": "r²SCAN+rVV10, with Bader's analysis of the density", "program": "our DFT code", "known_error": "In our tests on over 100 crystals, our DFT code's and VASP's mean charges of an element differed by 0.01 e in the median, and by about 0.3 e at most, in perchlorates, where our DFT code's match a calculation with all the electrons."}, "notes": ["Sites are numbered by element in the order of the structure's list, and are given only where an element's atoms differ by 0.05 e or more.", "A Bader charge is not an oxidation state: in a salt it's usually smaller, and in an alloy it also counts how the atoms share the space.", "Our own script averages the atoms' charges, and gives any maximum of the density on a bond between two like atoms of a non-metal or metalloid to those atoms.", "The values leave out spin–orbit coupling.", "The remaining notes are on the crystal's structure and ground state.", "Without spin–orbit coupling, the gap in r²SCAN+rVV10 of a halide of Tl or Pb is typically about 10% too narrow.", "With spin–orbit coupling a gap in r²SCAN+rVV10 is usually too narrow, so it needn't be nearer the real one than the gap without."], "values": {"mean_charges_e": {"Cs": 0.88, "Pb": 1.46, "Cl": -0.78, "F": -0.82}, "charges_of_unlike_sites_e": {"Cl1": -0.8, "Cl2": -0.75}, "mean_basin_volumes_Å3": {"Cs": 38.9, "Pb": 23.4, "Cl": 36.0, "F": 18.3}}, "structure": {"cell": {"a": 4.717, "b": 27.496, "c": 5.755}, "sites": [["Cs", "2a", 0, 0, 0], ["Cs", "4d", 0, 0.1832, 0.0531], ["Pb", "4d", 0, 0.413, 0.0963], ["Cl", "4d", 0, 0.3069, 0.0757], ["Cl", "4d", 0, 0.4091, 0.5889], ["F", "2b", 0, 0.5, 0.152], ["F", "4d", 0, 0.0856, 0.6671]], "relaxed_in": "r²SCAN+rVV10", "starting_structure": "a calculated one from the Alexandria database"}, "ground_state": {"method": "r²SCAN+rVV10", "program": "our DFT code", "energy_above_hull_meV_per_atom": 71, "magnetic_order": "none"}, "notes_on_the_results": {"notes": ["The basins leave out 3% of the cell, where the density is under 0.001 electrons per bohr³."]}, "run_times": {"this_property": ["Our DFT code, r²SCAN+rVV10 single point with Bader charges (12 atoms, 100 k-points): 64 s on 4 vCPUs (Intel Xeon)."]}}